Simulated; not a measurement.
{"film": "amorphous In–Ga–Zn oxide (In:Ga:Zn = 2:3:1)", "defect": "two H in an oxygen vacancy", "method": "Plane-wave PAW DFT in VASP 6.6.1, with the potentials In_d, Ga_d_GW, Zn, O and H, at 450 eV, in a periodic amorphous cell of about 72 metal atoms, made self-consistent at the one k-point (¼, ¼, ¼). Each run begins with a rough one in PBEsol, which in a charged cell gives a BRMIX warning, as it starts from neutral atoms. Every run is a single point at a structure that r²SCAN relaxed in our DFT code, in a cell that a learned potential had quenched. A defect's structure is a minimum from a search about one site. It needn't be the lowest there, nor its charge the stable one. The cell has one defect for about 100 O, and a uniform background cancels any charge. Its O are matched to the perfect film's by the least movement, which also names any vacant site, and a distance from the defect is from the nearest of that site and its H. r²SCAN and LAK are meta-GGAs, and HSE06 is a screened hybrid. A shift is a core electron's binding energy, as XPS sees it, less its element's mean in the perfect cell. An initial-state shift has no hole, and is that of the depth of r²SCAN's 1s level, for the metals too. A shift with the hole comes from the cost in total energy of taking an electron from one atom's O 1s, In 3d, Ga 2p or Zn 2p shell and out of the cell, while the valence electrons relax, without spin, and the atoms and the other core electrons are held. That cost less the 1s level's depth is set against its mean over eight O, or two atoms of that metal, drawn at random from the perfect cell, and the difference is added to the initial-state shift. A defect's cell is aligned with the perfect one on the levels of the half of the atoms that lie furthest from the defect. The atoms described are any hydroxyl's O, the nearest metal to any H on metal and, where electrons are trapped, the nearby metal or pair of metals whose spheres gain most s electrons in r²SCAN. Beside an H, those must also match the metals that hold the electrons in our DFT code. If that leaves no O or no metal, the most changed one is added, which is that within 4 Å whose 1s level the defect moves most, up or down. In, Ga and Zn count as bonded to O within 2.65, 2.35 and 2.5 Å, and to H within 2.45, 2.2 and 2.25, and H to O within 1.3.", "film's_making": "The film is modelled by 8 cubic, periodic and stoichiometric cells of 174 atoms, with no surface and no hydrogen of their own. A learned potential cooled each from a melt, at 10 K/ps from 1,900 to 700 K, at no pressure. r²SCAN relaxed the cells to zero pressure, though a cube keeps a shear stress of about 1 GPa, and aged them: it put a vacancy (neutral, and +2) or a proton at each O, or a hydride beside each metal atom, relaxed, undid that and relaxed again, and kept any form that was over 0.04 eV lower with no O–O or metal–metal bond. A wider search can still find lower ones. A sputtered or ALD film isn't made so, and its structure may differ.", "known_errors": "An initial-state shift can have the wrong sign beside a defect: in our first 450 or so defects, r²SCAN's hole added 0.4 to 1.0 eV at a hydroxyl, and took 0.3 to 1.0 eV from a metal with trapped electrons, 0.2 ± 0.1 from a hydride's metal and 0.1 ± 0.2 from an O beside a vacancy. Beside a charged defect that was alone, with no free carriers, the shifts would be roughly 0.2 eV higher for each positive charge and lower for each negative one, which can be 100% of them, and that isn't added. The few drawn atoms leave the zero of the shifts with a hole unsure by about 0.04 eV, or 8% of a shift of 0.5 eV. In five defects' cells, a cutoff of 600 eV or four k-points moved r²SCAN's shifts by at most 0.01 eV, or 2% of their mean size. Between gases, such shifts were within about 5% of those of PySCF with all electrons, though each metal had only two or three gases. No larger cell was tried, and no second code has repeated a film.", "lab_check": "Against hydroxyls' measured O 1s shifts in eight crystalline hydroxides and oxyhydroxides, r²SCAN's were 14% (0.16 eV) off on average, mostly too small, which passes our bar of 25%. LAK's and HSE06's were 12% off. In amorphous InGaZnO₄, ZnGa₂O₄ and ZnAl₂O₄, seven separations of O 1s from a metal's line, less the same in that metal's own oxide, were 92% (0.23 eV) off in r²SCAN, which misses that bar, though the sources themselves scatter by 0.1 to 0.3 eV. The shifts of metal–metal bonds in GaSe and InSe had the right sign and were 33% too small, but are too few for a test. No shift at a vacancy or a hydride was checked.", "series": "XPS shifts: pairs of H in oxygen vacancies in amorphous In–Ga–Zn oxide (In:Ga:Zn = 2:3:1)", "cell": {"name": "cell 5, site 104", "atoms_with_no_defect": "In24 Ga36 Zn12 O102", "side_Å": 12.95, "film's_density_g/cm³": 5.81}, "charge": "0", "hydrogen_is": "two H on metals", "metals_about_the_vacant_site_in_the_perfect_film": "InGa2", "atoms_within_4_Å_of_the_defect_or_described_below,_by_their_numbers_in_this_cell,_xyz_in_Å": "the vacant site: 0.43 -0.76 -0.81; H 173: 0.00 0.00 0.00; H 174: 0.81 -0.79 -1.82; Ga 48: 2.28 -0.51 -1.39; In 5: -0.52 0.42 1.73; In 6: -1.17 0.40 -1.45; O 105: -2.39 0.36 0.56; Ga 45: -0.49 -3.09 -1.11; O 146: -1.84 -1.71 -1.55; O 108: 3.23 -1.90 -2.13; O 140: -0.06 2.29 -1.49; O 119: -0.08 -3.06 -3.11; O 137: 0.79 2.03 1.72; O 96: 2.79 1.16 -2.02; O 131: 2.95 -0.34 0.33; O 87: -0.19 0.74 -3.95; O 118: -1.02 -2.72 0.73; O 169: 0.72 -1.07 2.57; O 172: 1.27 -3.57 -0.85; Zn 65: 0.83 3.01 0.08; In 7: 1.30 2.06 -3.21; Ga 32: 2.39 -0.78 2.00; In 1: 2.08 -3.62 -2.81; In 12: -2.90 -1.88 0.39; O 111: 2.31 -0.63 -4.97; Zn 64: 0.51 -0.20 -5.56; O 81: -1.47 0.44 3.54; O 157: -2.60 1.18 -2.70", "about_this_form": ["The perfect film here is a lower form of the cell, to which the search for this defect led, though the drawn atoms are the first form's."], "atoms": [{"line": "O 1s of atom 105", "is": "the most changed O within 4 Å", "neighbours_(and_how_many_O_each_metal_has)": "Ga at 1.89 Å (4 O), In at 2.21 Å (4 O), In at 2.30 Å (6 O), In at 2.35 Å (4 O)", "from_the_defect_Å": 2.48, "in_the_perfect_film": "Ga at 1.93 Å (4 O), In at 2.10 Å (4 O), In at 2.34 Å (6 O), In at 2.40 Å (6 O)", "moved_from_there_Å": 0.24, "initial-state_shift_in_r²SCAN_eV": 0.3, "of_which_the_change_from_the_perfect_film_eV": -0.42, "shift_with_the_hole_eV": {"r²SCAN": 0.02, "LAK": 0.04, "HSE06": 0.04}}, {"line": "In 3d of atom 5", "is": "the nearest metal to an H on metal", "neighbours": "O at 2.04, 2.07, 2.11 and 2.21 Å; H at 1.85 Å; nearest metal Ga at 3.16 Å", "from_the_defect_Å": 1.85, "in_the_perfect_film": "O at 2.05, 2.06, 2.07 and 2.10 Å; nearest metal Ga at 3.15 Å", "moved_from_there_Å": 0.21, "initial-state_shift_in_r²SCAN_eV": -0.09, "of_which_the_change_from_the_perfect_film_eV": -0.31, "shift_with_the_hole_eV": {"r²SCAN": -0.16, "LAK": -0.23, "HSE06": -0.15}}, {"line": "Ga 2p of atom 48", "is": "the nearest metal to an H on metal", "neighbours": "O at 1.84, 1.85 and 1.86 Å; H at 1.56 Å; nearest metal Ga at 3.13 Å", "from_the_defect_Å": 1.56, "in_the_perfect_film": "O at 1.84, 1.84, 1.85 and 1.85 Å; nearest metal Ga at 3.17 Å", "moved_from_there_Å": 0.22, "initial-state_shift_in_r²SCAN_eV": -0.24, "of_which_the_change_from_the_perfect_film_eV": 0.07, "shift_with_the_hole_eV": {"r²SCAN": -0.37, "LAK": -0.42, "HSE06": -0.4}}], "other_atoms_within_4_Å": {"columns": "the atom (and its neighbours), its distance from the defect in Å, its initial-state shift in r²SCAN, and the change in that from the perfect film, in eV", "rows": ["In 6 (4 O and 2 H, was 6 O) 1.91 0.66 0.48", "Ga 45 (5 O, was 6 O) 2.52 0.03 0.17", "O 146 (In3Ga) 2.56 0.37 0.33", "O 108 (InGa2) 2.68 -0.23 -0.12", "O 140 (In3Zn) 2.73 0.19 0.08", "O 119 (In2GaZn) 2.76 -0.65 0.10", "O 137 (InGaZn) 2.77 -0.48 -0.23", "O 96 (InGaZn) 2.79 -0.19 -0.04", "O 131 (Ga2Zn) 2.81 0.14 0.11", "O 87 (InGaZn, was In2GaZn) 2.81 -0.20 -0.20", "O 118 (InGa2) 2.88 0.13 0.03", "O 169 (In2Ga) 2.88 -0.21 -0.22", "O 172 (In2Ga) 2.93 -0.12 0.30", "Zn 65 (4 O) 3.13 -0.15 0.02", "In 7 (5 O) 3.21 0.20 0.01", "Ga 32 (4 O) 3.22 -0.10 -0.01", "In 1 (6 O) 3.26 0.09 0.18", "In 12 (6 O) 3.48 0.21 0.12", "O 111 (InGaZn) 3.49 -0.47 -0.03", "Zn 64 (5 O) 3.80 -0.69 -0.08", "O 81 (In3) 3.86 -0.39 0.02", "O 157 (InGa2) 3.93 -0.33 0.14"]}, "initial-state_shifts_in_r²SCAN_of_the_cell's_101_O": {"mean_change_from_the_perfect_film_of_the_15_within_4_Å_eV": -0.01, "greatest_eV": {"here": 0.7, "at_the_same_sites_in_the_perfect_film": 0.72}, "number_over_+0.8_eV": {"here": 0, "at_the_same_sites_in_the_perfect_film": 0}}, "mean_seconds_for_one_hole_on_16_vCPUs,_with_the_last_two_starting_from_r²SCAN's_orbitals": {"the start in PBEsol": 270, "r²SCAN": 390, "LAK": 512, "HSE06": 2554}, "run_times": ["r²SCAN ground state, with core levels and field gradients, in VASP, 2 runs (174 to 175 atoms): 680 to 730 s each on 16 vCPUs (AMD EPYC).", "single points with a core hole in r²SCAN, then LAK, then HSE06, in VASP, 3 runs (175 atoms): 3,405 to 4,220 s each on 16 vCPUs (AMD EPYC, Intel Xeon).", "LAK ground state, with core levels and field gradients, in VASP (175 atoms): 1,084 s on 16 vCPUs (Intel Xeon).", "HSE06 ground state, with core levels and field gradients, in VASP (175 atoms): 3,937 s on 16 vCPUs (AMD EPYC)."]}